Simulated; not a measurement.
{"formula": "Mg2NbMoO6", "space_group": "R3", "property": "magnetic ordering temperature, exchange couplings and magnons", "method": {"name": "r²SCAN+U (U = 2.7 eV on Mo) fit to collinear orders' energies, with a classical Monte Carlo", "program": "Our DFT code and UppASD 6.0.2", "known_error": "On oxides and fluorides with a U it was mostly too low, and came within a quarter of the measured ordering temperature for 7 of 9 in our first test but only 1 of 11 in a second, where it gave 0.1 to 2 times the measured one, and it was far too high for a ferromagnetic iodide."}, "notes": ["The couplings are from the energies of collinear orders, with the relaxed crystal held. 18 runs were made, in cells of up to 40 atoms. The k-meshes have 24 to 49 points.", "The magnons are from linear spin-wave theory without anisotropy.", "The Curie–Weiss temperature is much rougher than an ordering temperature, and can have the wrong sign where couplings compete.", "A coupling's neighbours are the number of such pairs that an atom of its first site has, on average.", "With the same couplings, quantum spins S would have mean-field and Curie–Weiss temperatures (S + 1)/S times as large as these classical ones.", "With a U the couplings and magnons may still be too strong. Classical spins order too low, which can hide that in the temperature.", "The remaining notes are on the crystal's structure and ground state.", "In r²SCAN+U, our DFT code puts Mo₂O₃, of which our lists have no measured sample, 0.2 eV per Mo below a mixture of Mo and MoO₂, with the metal at its fitted energy. VASP, whose U acts on other orbitals, puts it 0.1 eV above. So the energy of a reaction in which trivalent Mo changes its valence is unsure by a few tenths of an eV per Mo, which can bear on the energy above the hull.", "The gap in r²SCAN+U may be too narrow, but a U on Mo or W can also open a gap in a crystal that is really a metal.", "r²SCAN+U can choose the wrong magnetic order, or give one to a crystal that really has none."], "values": {"neel_temperature_K": 19, "mean_field_temperature_K": 25, "curie_weiss_temperature_K": -24, "model_keeps_the_order": true, "magnon_bandwidth_meV": 4.4, "fastest_magnon_speed_km_per_s": 3.0, "slowest_magnon_speed_km_per_s": 1.7, "mean_spins_with_what_they_induce_μB": {"Mo": 3.0}, "chief_couplings": [{"pair": "Mo–Mo", "distance_Å": 5.22, "neighbours": 6, "spins": "parallel", "J_meV": 0.04}, {"pair": "Mo–Mo", "distance_Å": 5.58, "neighbours": 6, "spins": "opposed", "J_meV": -0.85}, {"pair": "Mo–Mo", "distance_Å": 7.64, "neighbours": 6, "spins": "opposed", "J_meV": -0.19}, {"pair": "Mo–Mo", "distance_Å": 9.04, "neighbours": 6, "spins": "parallel", "J_meV": -0.02}]}, "structure": {"cell": {"a": 5.221, "c": 14.099}, "sites": [["Mg", "3a", 0, 0, 0], ["Mg", "3a", 0, 0, 0.4951], ["Nb", "3a", 0, 0, 0.2046], ["Mo", "3a", 0, 0, 0.7033], ["O", "9b", 0.0283, 0.3408, 0.2715], ["O", "9b", 0.0401, 0.6699, 0.7758]], "relaxed_in": "r²SCAN+U (U = 2.7 eV on Mo)", "starting_structure": "a calculated one from the Alexandria database"}, "ground_state": {"method": "r²SCAN+U", "program": "our DFT code", "energy_above_hull_meV_per_atom": 30, "magnetic_order": "antiferromagnetic"}, "notes_on_the_results": {"notes": ["They are fitted to E = −Σ J e·e over pairs of unit vectors, so a positive J favours parallel spins. There are 6 couplings, out to 9.3 Å, which take in those of longer bonds. Of the couplings, 2 are too small to tell from none, and taken as none. The fit misses the energies by 0.01 meV per spin, where those energies span 6.2 meV per spin.", "All of one atom's couplings add up to: Mo +6.37 meV. In such a sum each counts as positive where it favours this order. In the model, parallel spins lie 6.2 meV per spin above this order, with the structure held.", "In the model this order is stable against every small turn, so no spiral, canting or other order lies lower."]}, "run_times": {"this_property": ["Our DFT code, r²SCAN+U single point, 2 runs (20 atoms, 49 k-points, spin-polarised): 14 to 23 s each on 4 vCPUs (AMD EPYC).", "Our DFT code, r²SCAN+U single point, 16 runs (spin-polarised): from 13 s (20 atoms, 48 k-points) to 79 s (40 atoms, 24 k-points) on 16 vCPUs (AMD EPYC), summing to 7.8 min.", "UppASD, classical Heisenberg Monte Carlo temperature scan with the model's ground state and spin waves (2 spins and 24 couplings per cell, supercells of some thousands of spins): 16 s on 16 vCPUs (Intel Xeon).", "Together these used 2.2 vCPU-hours."]}}